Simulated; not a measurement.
{"formula": "MgZn3O4", "space_group": "Cm", "property": "self-trapping of a carrier as a small polaron", "of": {"carrier": "hole"}, "method": {"name": "r²SCAN supercell at one k-point, searched from several distortions in PBEsol, with the carrier's self-interaction avoided by taking its energy from an orbital of the distorted, neutral cell and its forces from a run with a twentieth of it", "program": "VASP 6.6.1, with our DFT code for the permittivities", "known_error": "In 34 cases in oxides and halides, of which only three were free holes, it agreed with measurement on whether a carrier traps itself."}, "notes": ["Only a few of the crystal's bonds and sites were distorted, so a trap elsewhere isn't ruled out.", "The remaining notes are on the crystal's structure and ground state.", "The gap of an oxide of Zn, Cd, In or tetravalent Sn in r²SCAN is often half the real one."], "structure": {"cell": {"a": 11.784, "b": 3.25, "c": 5.609, "beta": 118.43}, "sites": [["Mg", "2a", 0, 0, 0], ["Zn", "2a", 0.2474, 0, 0.9094], ["Zn", "2a", 0.4985, 0, 0.495], ["Zn", "2a", 0.7481, 0, 0.4147], ["O", "2a", 0.0565, 0, 0.7219], ["O", "2a", 0.3064, 0, 0.3042], ["O", "2a", 0.5571, 0, 0.2204], ["O", "2a", 0.8096, 0, 0.8084]], "relaxed_in": "r²SCAN", "starting_structure": "a calculated one from the Materials Project"}, "values": {"trapping_energy_eV": 0.0}, "ground_state": {"method": "r²SCAN", "program": "our DFT code", "energy_above_hull_meV_per_atom": 25, "magnetic_order": "none"}, "notes_on_the_results": {"notes": ["The supercell has 72 atoms, and its images lie 9.8 Å apart. In that cell, at one mean-value k-point, away from Γ, VASP relaxed four starting distortions with PBEsol, in which none bound the hole, and then the likeliest of them with r²SCAN. In r²SCAN, at that k-point, the undistorted cell's highest filled orbital is 65% on O and 35% on Zn, counting only what lies within spheres about the atoms.", "No self-trapped hole was found. From the likeliest starting structure it spread too far to count as localised in both functionals, even when the forces that it exerts on the atoms were artificially increased. So the trapping energy is given as 0. A large polaron, wider than the cell, isn't ruled out.", "A starting distortion around a single atom was calculated for O and Zn, and for no other element. A lower state may have been missed, since the starting structures covered two of the four sites of O and two of the three sites of Zn. The valence-band top is mixed with Zn's 3d levels, which r²SCAN puts too high. That favours a free hole, so a hole that would trap itself may have been missed."]}, "run_times": {"this_property": ["Our DFT code, r²SCAN single point (8 atoms, 96 k-points): 5 s on 4 vCPUs (AMD EPYC 9R45).", "Our DFT code, r²SCAN DFPT Γ-point phonons, permittivity and Born charges with their ground state (8 atoms, 160 k-points, further k-points of its own for the field's response): 1.8 min on 4 vCPUs (AMD EPYC 9R45).", "pydefect, finite-size charge corrections, 2 runs: 2 to 3 s each on 4 vCPUs (AMD EPYC)."]}}